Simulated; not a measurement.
{"formula": "CaO", "space_group": "Fm-3m", "property": "the elastic constants, and the bulk, shear and Young's moduli", "method": {"name": "small strains, starting from the crystal as relaxed in rev-vdW-DF2", "program": "VASP 6.6.1", "run_in": "rev-vdW-DF2", "as_run": ["VASP strained the relaxed crystal, in rev-vdW-DF2."], "in_general": "The cell is strained slightly along each independent direction, its atoms are relaxed, and the elastic constants are read from the stresses, in the ground state's own method and magnetic order. The moduli are Hill's means for a dense polycrystal at 0 K. They say how a perfect crystal gives at first, and nothing of when it yields or breaks. Our DFT code, VASP or ABINIT gives the forces and stresses, and our own scripts fit the constants to them. Outside our DFT code they also relax the atoms, and they correct VASP's stress for its cutoff."}, "notes": ["VASP strained the relaxed crystal, in rev-vdW-DF2."], "structure": {"cell": {"a": 4.792}, "sites": [["Ca", "4a", 0, 0, 0], ["O", "4b", 0.5, 0.5, 0.5]], "relaxed_in": "rev-vdW-DF2", "starting_structure": "a measured one from the Crystallography Open Database"}, "values": {"bulk_modulus_in_GPa": 112, "shear_modulus_in_GPa": 80, "Young's_modulus_in_GPa": 194}, "notes_on_the_results": {"notes": ["Elastic constants in GPa (atoms relaxed under strains of about 1%): C₁₁ = 225, C₁₂ = 55.8, C₄₄ = 77.0.", "A polycrystal, by Hill's mean: bulk modulus 112 GPa, shear modulus 79.9 GPa, Young's modulus 194 GPa, Poisson's ratio 0.21."]}, "run_times": {"this_calculation": ["The learned potential PET-OMat, finite-difference Hessian to precondition DFT's relaxation, 2 runs (2 atoms): 1 s each on 4 vCPUs (AMD EPYC).", "VASP, rev-vdW-DF2 relaxation in a fixed cell for the elastic constants, 2 runs (2 atoms, 9×9×9 k-mesh, 1 step): 17 to 21 s each on 16 vCPUs (AMD EPYC).", "Together these used 10 vCPU-minutes."]}}